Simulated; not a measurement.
{"formula": "ZrSnSe4", "space_group": "Cmc2_1", "property": "Bader charges", "method": {"name": "r²SCAN+rVV10, with Bader's analysis of the density", "program": "our DFT code", "known_error": "In our tests on over 100 crystals, our DFT code's and VASP's mean charges of an element differed by 0.01 e in the median, and by about 0.3 e at most, in perchlorates, where our DFT code's match a calculation with all the electrons."}, "notes": ["Sites are numbered by element in the order of the structure's list, and are given only where an element's atoms differ by 0.05 e or more.", "A Bader charge is not an oxidation state: in a salt it's usually smaller, and in an alloy it also counts how the atoms share the space.", "Our own script averages the atoms' charges, and gives any maximum of the density on a bond between two like atoms of a non-metal or metalloid to those atoms.", "The values leave out spin–orbit coupling."], "caution": "The crystal's structure or ground state is in some doubt; see the notes after the results.", "values": {"mean_charges_e": {"Zr": 1.89, "Sn": 0.82, "Se": -0.68}, "charges_of_unlike_sites_e": {"Se1": -0.79, "Se2": -0.98, "Se3": -0.5, "Se4": -0.45}, "mean_basin_volumes_Å3": {"Zr": 13.5, "Sn": 22.1, "Se": 30.9}}, "structure": {"cell": {"a": 3.811, "b": 15.375, "c": 10.879}, "sites": [["Zr", "4a", 0, 0.1478, 0], ["Sn", "4a", 0, 0.2817, 0.2004], ["Se", "4a", 0, 0.1058, 0.7437], ["Se", "4a", 0, 0.2304, 0.4333], ["Se", "4a", 0, 0.4049, 0.6703], ["Se", "4a", 0, 0.4818, 0.4831]], "relaxed_in": "r²SCAN+rVV10", "starting_structure": "a calculated one from the Alexandria database"}, "ground_state": {"method": "r²SCAN+rVV10", "program": "our DFT code", "energy_above_hull_meV_per_atom": 49, "magnetic_order": "none"}, "notes_on_the_results": {"notes": ["The remaining notes are on the crystal's structure and ground state.", "At its size, the gap in r²SCAN+rVV10 is typically 20 to 40% too narrow, by our tests, and can be under half the real one."]}, "run_times": {"this_property": ["Our DFT code, r²SCAN+rVV10 single point with Bader charges (12 atoms, 120 k-points): 65 s on 4 vCPUs (Intel Xeon)."]}}